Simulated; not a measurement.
{"formula": "Hf6FeZn2", "space_group": "P-62m", "property": "magnetocrystalline anisotropy and orbital moments", "method": {"name": "r²SCAN with spin–orbit coupling, in the projected form, by second variation, summed by tetrahedra", "program": "dft", "known_error": "On 20 ferromagnetic metals in our tests, given their measured structures and orders, it had the measured easy direction for 16 and the anisotropy constant within a factor of two for 10, but another order can reverse its sign. r²SCAN has no unique form for spins that can tilt. On 60 random magnets with small cells, in the DFT code but with smearing, older PAW data and coarser k-meshes, the spin–orbit part in its multicollinear form, which we trust less, differed from the projected form's by a median of 21%, and had the other sign for 6. In the projected form, second variation came within 10% of self-consistent runs for 56 of the 58 of those that had both."}, "notes": ["With so heavy an element, second variation can be a third off a self-consistent result.", "The anisotropy is for 0 K, and includes the dipolar energy. We haven't tested the orbital moments against measurements.", "An element's sites are numbered as they come in the structure.", "The remaining notes are on the crystal's structure and ground state.", "r²SCAN puts the magnetic metals Cr, Fe and Co too low in energy beside many of their compounds, so one that has been made can seem unstable, most of all where that element is among its competing phases.", "r²SCAN can give a metal moments that are too large, or that the real one lacks, and can choose the wrong order."], "structure": {"cell": {"a": 7.734, "c": 3.321}, "sites": [["Hf", "3f", 0.3948, 0, 0], ["Hf", "3g", 0.7474, 0, 0.5], ["Fe", "1a", 0, 0, 0], ["Zn", "2d", "1/3", "2/3", 0.5]], "relaxed_in": "r²SCAN", "starting_structure": "a calculated one from the Alexandria database"}, "values": {"anisotropy_constant_MJ_per_m3": 0.43, "anisotropy_energy_meV_per_magnetic_atom": 0.46, "easy_axis": "[120]", "hard_axis": "c", "direction_is_clear_of_the_k_point_error": true, "orbital_moments_μB": {"spins along [120]": {"Hf1": -0.019, "Hf2": -0.021, "Fe": 0.027}, "spins along a": {"Hf1": -0.001, "Hf2": -0.016, "Fe": 0.026}}}, "ground_state": {"method": "r²SCAN", "program": "dft", "energy_above_hull_meV_per_atom": 74, "magnetic_order": "antiferromagnetic"}, "notes_on_the_results": {"notes": ["In the calculated order, spins are parallel out to 6.64 Å, and opposed in 2/3 of the Fe–Fe pairs at 7.73 Å and in 2/3 at 8.42 Å. The real crystal's pattern can be another.", "Spin–orbit coupling is added to the collinear state by second variation. In r²SCAN the spin moments within atomic spheres are Hf2 ±0.11 and ±0.08; Fe ±1.44 μB.", "The easiest direction is [120]. Spins along a cost 0.46 meV per magnetic atom more, and along c, the hardest, 0.53. The barrier between the first two is K = 0.43 MJ/m³, to within about 0.03 from the k-points and how they are summed. The order has less symmetry than the crystal, and this is for the domain whose spins are reversed by the shortest step along [110] and kept by that along a.", "In meV per magnetic atom, the energy along a less that along [120] is made of +0.47 from spin–orbit coupling in second variation with smearing, −0.02 from removing the smearing and +0.00 from the dipolar fields between the atoms (without a sample's shape). Half the change in each element's spin–orbit energy is Hf +0.35, Fe +0.03, Zn −0.01. That splits what two elements cause together equally between them, and would add up to the first part if second order were exact.", "Orbital moments are means over a site's atoms, projected on orthogonalised (Löwdin) atomic orbitals, in second variation, and positive where parallel to the atom's spin.", "The dipolar part is summed over the spin density of the run without spin–orbit coupling. It leaves out each atom's field on itself, taking an atom to be all the points that lie nearest to it.", "In its projected form, r²SCAN sees the spin density only along the direction that is being tested, so a tilt of the spins away from that direction has no exchange field.", "The finest k-mesh has 4,455 points. The directions' energies are summed on it by tetrahedra, which have no smearing but converge more slowly with the k-mesh. The density, the spin and orbital moments and the elements' shares have a Gaussian smearing of 0.1 eV. The PAW data and the cutoff, of 561 eV, are the defaults of the DFT code."]}, "run_times": {"this_property": ["r²SCAN single point (18 atoms, 165 k-points, spin-polarised): 41 s on 16 vCPUs (Intel Xeon).", "NumPy and SciPy, dipolar sum over the spin density: 5 s on 16 vCPUs (Intel Xeon).", "r²SCAN single point with force-theorem magnetic anisotropy, continued from the converged state, 2 runs (18 atoms, 165 k-points, spin-polarised): 17 min (1,320-point k-mesh for the non-self-consistent bands) and 31 min (4,455-point k-mesh for the non-self-consistent bands) on 16 vCPUs (Intel Xeon).", "Together these used 13 vCPU-hours."]}}